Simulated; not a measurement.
{"formula": "Ti4AgC3", "space_group": "P6_3/mmc", "property": "magnetic moments under pressure", "method": {"name": "r²SCAN, from cells of slightly less and more volume with the shape and atoms relaxed, at 0 K", "program": "dft", "known_error": "In our tests of r²SCAN on three strongly magnetic metals, the net moment's fall with pressure was within 12% of the measured one in two of them, but three times too small in YFe₂, and in 29 crystals whose d ln m/d ln V was 1 or more, another meta-GGA found no magnetic order in half, and typically differed by a factor of two in the rest."}, "caution": "The crystal's structure or ground state is in some doubt; see the notes after the results.", "values": {"log_moment_slope_with_log_volume": null, "hydrostatic_bulk_modulus_GPa": 167}, "structure": {"cell": {"a": 3.07, "c": 23.906}, "sites": [["Ti", "4e", 0, 0, 0.151], ["Ti", "4f", "1/3", "2/3", 0.0502], ["Ag", "2c", "1/3", "2/3", 0.25], ["C", "2a", 0, 0, 0], ["C", "4f", "1/3", "2/3", 0.6069]], "relaxed_in": "r²SCAN", "starting_structure": "a calculated one, made by putting other elements into a structure from the Materials Project or the Crystallography Open Database and relaxing it with the learned potential PET-OMat"}, "ground_state": {"method": "r²SCAN", "program": "dft", "energy_above_hull_meV_per_atom": 47, "magnetic_order": "ferromagnetic", "kind_of_order_is_decided_in_this_method": false}, "notes_on_the_results": {"notes": ["With 2% less and more volume (steps of 0.02 in ln V), and the shape and atoms relaxed, in the same magnetic order, the pressure changes by +3.51 and −3.16 GPa, which is a bulk modulus of 167 GPa. Each 1% of volume changes a by 0.29% and c by 0.42%.", "The moments are too weak for a slope, at 0.035 μB per atom. From the squeezed cell to the stretched one, the integral of the spin density's size is 0.036, 0.035 and 0.037 μB per atom.", "The remaining notes are on the crystal's structure and ground state.", "The magnetic order is undecided, since the lowest states are too close to rank with confidence. DFT often gives a metal weak moments that the real one lacks, so this one's may not be real."]}, "run_times": {"this_property": ["r²SCAN relaxation in a fixed cell, 5 runs (16 atoms, 768 k-points, spin-polarised): from 61 s (1 step) to 2.9 min (6 steps) on 16 vCPUs (AMD EPYC), summing to 11 min."]}}